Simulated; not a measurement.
{"formula": "CsBa2SnS4Cl", "space_group": "P2_1/c", "property": "relaxed structure and ground state", "method": {"name": "AM05", "program": "VASP 6.6.1", "in_general": "The crystal is relaxed with density functional theory in VASP, a plane-wave PAW code, using AM05, a GGA functional, with spin. DFT starts from a learned potential's guess (PET-MAD or PET-OMat) where that lies near the starting structure, and from the starting structure too where the guess goes far. A few collinear magnetic orders are tried wherever a moment survives, and the relaxation keeps the starting symmetry unless such an order lowers it. All this is at 0 K, for perfectly ordered crystals, without zero-point energy, spin–orbit coupling, a Hubbard U or long-range dispersion forces. VASP gives the energies, forces and stresses, and our own optimiser moves the atoms and the cell, with the stress corrected for the finite cutoff."}, "structure": {"cell": {"a": 9.981, "b": 8.871, "c": 12.61, "beta": 91.06}, "sites": [["Cs", "4e", 0.0237, 0.0865, 0.3278], ["Ba", "4e", 0.2485, 0.6004, 0.4785], ["Ba", "4e", 0.4801, 0.0957, 0.3207], ["Sn", "4e", 0.2598, 0.1872, 0.5983], ["S", "4e", 0.0616, 0.1747, 0.0573], ["S", "4e", 0.2846, 0.1255, 0.7831], ["S", "4e", 0.287, 0.5385, 0.998], ["S", "4e", 0.446, 0.1547, 0.0618], ["Cl", "4e", 0.2875, 0.6685, 0.723]], "relaxed_in": "AM05", "starting_structure": "a measured one from the Crystallography Open Database", "before_relaxation": {"space_group": "P2_1/c", "cell": {"a": 9.946, "b": 8.793, "c": 12.532, "beta": 90.75}, "sites": [["Cs", "4e", 0.0214, 0.0842, 0.3283], ["Ba", "4e", 0.2477, 0.602, 0.4766], ["Ba", "4e", 0.4796, 0.0921, 0.3224], ["Sn", "4e", 0.2576, 0.1886, 0.5996], ["S", "4e", 0.0596, 0.1749, 0.0592], ["S", "4e", 0.2813, 0.1278, 0.7847], ["S", "4e", 0.2826, 0.5386, 0.9997], ["S", "4e", 0.4465, 0.1598, 0.0626], ["Cl", "4e", 0.2836, 0.6718, 0.726]]}}, "values": {"volume_Å3_per_atom": 31.01, "density_g_per_cm3": 4.11, "band_gap_eV": 2.64, "least_direct_gap_eV": 2.64, "magnetic_order": "none"}, "measured": ["Measured at 153 K: a = 9.946 Å, b = 8.793 Å, c = 12.532 Å and β = 90.75° (Li et al., Journal of Solid State Chemistry, 2015; COD 1561913). The relaxed volume is 1.9% larger. In the measured cell, the relaxed fractional coordinates put every atom within 0.07 Å of its measured place."], "notes_on_the_results": {"notes": ["Relaxed CsBa₂SnS₄Cl: space group P2_1/c, 36 atoms in the primitive cell, 31.01 Å³ per atom, 4.11 g/cm³", "Neighbours: Cs has 7 S at 3.53 to 4.03 Å, 2 Cl at 3.73 and 3.84 Å and 1 Sn at 3.86 Å. Ba1 has 6 S at 3.14 to 3.24 Å and 2 Cl at 3.16 and 3.85 Å. Ba2 has 2 Cl at 3.18 and 3.26 Å, 6 S (5 at 3.18 to 3.34 and 1 at 3.78 Å) and 1 Sn at 3.74 Å [1 more S at 4.24 Å]. Sn has 4 S (2 at 2.38, 1 at 2.39 and 1 at 2.40 Å) [SnS₄ tetrahedron, angles 105 to 115°]. S1 has 1 Sn at 2.38 Å, 2 Ba at 3.19 and 3.24 Å and 3 Cs (1 at 3.53, 1 at 3.60 and 1 at 4.03 Å). S2 and S3 have 1 Sn at 2.39 to 2.40 Å, 3 Ba at 3.18 to 3.34 Å and 2 Cs at 3.54 to 3.86 Å. S4 has 1 Sn at 2.38 Å and 4 Ba (3 at 3.14 to 3.32 and 1 at 3.78 Å). Cl has 4 Ba (3 at 3.16 to 3.26 and 1 at 3.85 Å) and 2 Cs at 3.73 and 3.84 Å.", "Elemental S couldn't be calculated in AM05, so there is no formation energy.", "Elemental Cl couldn't be calculated in AM05, so there is no formation energy.", "Magnetism: no moments survive from a start with parallel spins.", "Band gap (AM05): 2.64 eV, direct, at Γ."]}, "run_times": {"this_calculation": ["The learned potential PET-MAD, first guess at the structure, which DFT may not use (36 atoms): 11 s on 4 vCPUs (Intel Xeon).", "VASP, AM05 single point, 2 runs (36 atoms): 8.0 min (24 k-points) and 26 min (4 k-points, spin-polarised, light settings) on 32 vCPUs (Intel Xeon).", "The learned potential PET-OMat, finite-difference Hessian to precondition DFT's relaxation (36 atoms): 10 s on 4 vCPUs (Intel Xeon).", "VASP, AM05 relaxation (36 atoms, 4 k-points, 3 steps): 7.8 min on 32 vCPUs (AMD EPYC).", "VASP, AM05 single point with band energies (36 atoms, 12 k-points, bands at 88 k-points): 36 min on 32 vCPUs (Intel Xeon).", "Together these used 42 vCPU-hours."]}}